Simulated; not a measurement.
{"what": "One Xe atom of 4 eV hits bare Pt(111), at 45° from the normal, as an ion from a plasma would", "aimed_at": "point 1 of an evenly scattered sequence, travelling at 198° from the x axis", "series": "Other records change one of the energy, the projectile, the angle, the aim and the surface.", "method": "Born–Oppenheimer dynamics on r²SCAN forces from plane-wave PAW DFT in VASP, at a cutoff of 400 eV, with the PAW files Pt and Xe_GW, the Γ point, Gaussian smearing of 0.2 eV and no dipole correction. Our script moved the atoms by velocity Verlet, with a varying time step. The slab was relaxed in r²SCAN, to forces of 0.02 eV/Å, and starts at rest, with no thermal or zero-point motion. The Xe arrives as a neutral atom with 4 eV far from the surface, and stands for an ion that has been neutralised on its way in. The atoms at the slab's back are on weak springs, with friction and a mass of at least 16 daltons, so that they take up the shock as a deep solid would. Atoms over 5.5 Å to the side of the first contact have a weaker friction, which takes up what would have spread sideways, unless the projectile has touched them or they're off their sites. Spin-polarised states are tried as atoms come loose, but only for H and for those with two or more unpaired electrons when free, and not always for fast ones, which can be taken out from 1 Å beyond a bond's length. If a trial's state is lower, and the atom or group that gains the moment is loose, that gets the difference back as motion, having been pulled back by too high a state. Otherwise the difference is lost. Whatever comes clear of the slab is taken out of the cell, and its energy is corrected for the rest of its way by calculating it and the slab apart. The run ends 60 fs after the last atom had 1 eV or was on its way out, or at a limit of time or steps. It goes on for up to 510 fs after the hardest collision while a halogen, or a projectile heavier than He, is driven in and most of the energy is potential, since it may then rebound. If a bond has changed, an atom other than H is over 2 Å from its place, or the slab has gained or lost an atom, it's then relaxed with its back held, which is a sudden quench.", "surface": "The slab was cut from the bulk crystal, with 5 atomic layers. The lowest 2 are held at the bulk's places. For this impact it was repeated sideways, to 2.33 times the area. The cell is Pt₁₄₀, over 187 Å², and 9.0 Å thick. Here only 28 atoms count as its back, and the rest are free.", "known_errors": "This is one trajectory, and no yield or mean. The first collision changes smoothly with the aim and the energy, but what leaves and what damage stays can change wholly with a shift of a few tenths of an Å, as a real surface's vibrations would bring. The surface is undamaged, where one under a plasma is soon disordered. The electrons stay in their ground state, so an ion's neutralisation energy and any heating of the electrons are left out. The usual cells' sizes and frictions were tested with the learned potential NEP89 and a ZBL repulsion, on 780 impacts of Ar at 25 to 75 eV on 13 surfaces, against cells of about 800 to 1,500 atoms, which for the amorphous ones were wider but no deeper. The projectile's fate was the same in 97%, and the energy that it kept differed by a mean 0.4% of the impact's. Where either cell lost an atom off its top, both lost as many in about 70%. The counts of broken bonds differed by 28% of their mean. In r²SCAN this method passed our check against measured scattering and trapping of noble gases on Pt and W, which doesn't test damage or sputtering. For Xe of 4 to 14 eV on Pt(111), the 89 of 96 trajectories that left at the measured angles lost a mean 47% of their energy, against 53% measured at 800 K (Rettner, Barker and Bethune, Phys. Rev. Lett. 67, 2183 (1991), read off a later replot). Their mean error was 11% of the loss, and 34% of its larger changes, of which 94% had the right sign. That met the mark that we had set beforehand. Of He atoms of 8, 15 and 25 eV on W(100), in a narrower cell of 64 atoms with the c(2×2) reconstruction, 0 of 32, 4 of 32, 9 of 32 weren't reflected, which a thin slab and a short run overstate, against 1%, 6%, 20% measured (van Gorkum and Kornelsen, Radiat. Eff. 52, 25 (1980)). That met the mark that we had set beforehand.", "depths": "Depths count down from the host's top, which is the highest atom of its own elements in the slab at rest, outside any loose molecule, and are negative above that. Bonds are judged by distance.", "first_atoms_near_the_line_of_flight_in_r²SCAN": [{"atom": "Pt", "depth_Å": 0.0, "off_the_line_by_Å": 0.89, "bonded_to": "9 Pt", "its_shortest_bond_Å": 2.77, "Bader_charge_e": -0.05}, {"atom": "Pt", "depth_Å": 0.0, "off_the_line_by_Å": 1.11, "bonded_to": "9 Pt", "its_shortest_bond_Å": 2.77, "Bader_charge_e": -0.05}, {"atom": "Pt", "depth_Å": 2.33, "off_the_line_by_Å": 1.89, "bonded_to": "12 Pt", "its_shortest_bond_Å": 2.77, "Bader_charge_e": 0.04}, {"atom": "Pt", "depth_Å": 2.33, "off_the_line_by_Å": 1.25, "bonded_to": "12 Pt", "its_shortest_bond_Å": 2.77, "Bader_charge_e": 0.04}], "outcome_in_r²SCAN": "The Xe is reflected, and keeps 2.20 eV (55.0% of its energy). Nothing else leaves within 430 fs. No bond is left broken or new.", "the_trajectory_in_r²SCAN": {"fs": 430, "steps": 77, "the_projectile's_greatest_depth_Å": -2.05, "its_closest_approaches_Å": {"Pt": 2.25}, "what_came_clear": [{"what": "Xe", "through": "the top", "clear_after_fs": 370, "kinetic_energy_far_away_eV": 2.2, "degrees_from_the_normal": 46, "turned_by_degrees": 89, "cost_of_the_rest_of_its_way_when_taken_out_eV": 0.04}], "greatest_kinetic_energy_of_one_of_the_slab's_atoms_eV": {"Pt": {"in_the_trajectory": 0.95, "from_a_head-on_collision_of_two_free_atoms": 3.85}}, "where_the_energy_is_at_the_end_eV": {"the_motion_of_all_that_left": 2.2, "the_motion_of_all_that_stayed": 0.67, "potential_energy": 0.77, "taken_up_by_friction": 0.35, "lost_by_the_total's_error": 0.0}, "some_steps": {"columns": ["fs", "the projectile's depth, Å", "its kinetic energy, eV", "its nearest atom, Å", "the slab's kinetic energy, eV", "the potential energy, eV"], "rows": [[1.3, -4.35, 4.06, "Pt 4.44", 0.0, -0.06], [27.2, -3.9, 4.1, "Pt 3.98", 0.0, -0.1], [53.6, -3.43, 4.12, "Pt 3.55", 0.0, -0.12], [80.1, -2.97, 4.03, "Pt 3.21", 0.0, -0.03], [107.2, -2.52, 3.65, "Pt 2.85", 0.01, 0.35], [136.4, -2.13, 2.43, "Pt 2.33", 0.14, 1.44], [148.4, -2.06, 1.64, "Pt 2.25", 0.43, 1.94], [178.4, -2.19, 1.83, "Pt 2.55", 1.08, 1.09], [214.4, -2.6, 2.22, "Pt 3.14", 0.62, 1.16], [250.4, -3.06, 2.31, "Pt 3.61", 0.61, 1.05], [322.4, -4.0, 2.28, "Pt 4.25", 0.88, 0.76], [358.4, -4.46, 2.24, "Pt 4.63", 0.94, 0.67], [400.4, null, null, null, 0.77, 0.77]]}}, "the_hardest_collision": {"about": "The step with the greatest force on the projectile, before anything had left. Its potential energy counts from the slab at rest and the projectile far away, and is a single point in each method on r²SCAN's structures. ", "fs": 148.4, "depth_Å": -2.06, "nearest_atom": "Pt", "distance_Å": 2.25, "r²SCAN_force_eV_per_Å": 8.2, "the_projectile's_kinetic_energy_eV": 1.64, "potential_energy_eV": {"r²SCAN": 1.94, "r²SCAN+rVV10": 1.62, "PBEsol": 1.49, "RPBE": 2.7}, "the_methods'_spread": "1.21 eV, which is 30% of the impact's energy", "potential_energy_in_tests_eV": {"r²SCAN with more k-points": 1.96}}, "tests": [{"test": "The whole impact again in PBEsol, on the slab relaxed in that at the same lattice", "outcome": "The Xe is reflected, and keeps 1.90 eV (47.4% of its energy). Nothing else leaves within 442 fs. No bond is left broken or new.", "the_projectile's_greatest_depth_Å": -2.01, "the_fastest_recoil_eV": 1.19}, {"test": "The whole impact again in RPBE, on the slab relaxed in that at the same lattice", "outcome": "The Xe is reflected, and keeps 2.67 eV (66.8% of its energy). Nothing else leaves within 434 fs. No bond is left broken or new.", "the_projectile's_greatest_depth_Å": -2.15, "the_fastest_recoil_eV": 0.62}, {"test": "The whole impact again in r²SCAN, in a larger cell (Pt₂₅₈, over 287 Å² and 11.5 Å thick)", "outcome": "The Xe is reflected, and keeps 2.26 eV (56.6% of its energy). Nothing else leaves within 425 fs. No bond is left broken or new.", "the_projectile's_greatest_depth_Å": -2.05, "the_fastest_recoil_eV": 0.9}], "starting_structure": {"about": "36 atoms at and beneath the first contact, relaxed in r²SCAN. All places are in Cartesian Å, with x and y from the aim, and z from the host's top. The line of flight crosses x = y = 0 at z = 2.00.", "cell": [[14.422, 2.776, 0.0], [-9.615, 11.102, 0.0], [0.0, 0.0, 23.0]], "atoms": ["Pt -0.79 -0.05 0.00", "Pt 1.61 -1.44 0.00", "Pt -0.79 2.73 0.00", "Pt 4.02 2.73 0.00", "Pt -3.20 1.34 0.00", "Pt 4.02 -2.82 0.00", "Pt 1.61 -4.21 0.00", "Pt 6.42 1.34 0.00", "Pt -3.20 4.12 0.00", "Pt 1.61 1.34 0.00", "Pt 4.02 -0.05 0.00", "Pt -0.79 -2.82 0.00", "Pt 1.61 4.12 0.00", "Pt -3.19 -1.44 0.00", "Pt -0.79 5.50 0.00", "Pt 6.42 -1.43 0.00", "Pt 0.81 -0.04 -2.33", "Pt 0.81 2.73 -2.33", "Pt 3.22 1.34 -2.33", "Pt -1.59 1.34 -2.33", "Pt 3.22 -1.43 -2.33", "Pt -1.59 -1.43 -2.33", "Pt 0.81 -2.82 -2.33", "Pt 3.22 4.12 -2.33", "Pt -1.59 4.12 -2.33", "Pt 5.62 -0.04 -2.33", "Pt -3.99 -0.05 -2.33", "Pt 3.22 -4.21 -2.33", "Pt -1.59 -4.21 -2.33", "Pt 0.81 5.51 -2.33", "Pt 0.01 1.35 -4.62", "Pt 2.42 -0.04 -4.62", "Pt 0.01 -1.43 -4.62", "Pt 2.41 2.73 -4.62", "Pt -2.39 -0.04 -4.62", "Pt 2.42 -2.82 -4.62"]}, "run_times": ["r²SCAN relaxation in VASP, 2 runs (140 to 258 atoms): 4,048 to 23,901 s each on 32 vCPUs (AMD EPYC).", "single points of a free atom or molecule in VASP, in several spin states (r²SCAN) (1 atoms): 139 s on 16 vCPUs (AMD EPYC).", "a leg of a r²SCAN trajectory in VASP, 5 runs (141 to 259 atoms): 10,903 to 15,449 s each on 32 vCPUs (AMD EPYC, Intel Xeon).", "single points in VASP (r²SCAN, r²SCAN+rVV10, PBEsol, RPBE), 2 runs (140 to 141 atoms): 848 to 1,139 s each on 32 vCPUs (AMD EPYC, Intel Xeon).", "single points of a free atom or molecule in VASP, in several spin states (r²SCAN, r²SCAN+rVV10, PBEsol, RPBE) (1 atoms): 111 s on 16 vCPUs (AMD EPYC).", "r²SCAN single point in VASP, with Bader's charges by critic2 (140 atoms): 1,088 s on 32 vCPUs (Intel Xeon).", "PBEsol relaxation in VASP (140 atoms): 2,314 s on 32 vCPUs (Intel Xeon).", "single points of a free atom or molecule in VASP, in several spin states (PBEsol) (1 atoms): 17 s on 16 vCPUs (AMD EPYC).", "a leg of a PBEsol trajectory in VASP (141 atoms): 5,114 s on 32 vCPUs (AMD EPYC).", "RPBE relaxation in VASP (140 atoms): 1,900 s on 32 vCPUs (Intel Xeon).", "single points of a free atom or molecule in VASP, in several spin states (RPBE) (1 atoms): 22 s on 16 vCPUs (AMD EPYC).", "a leg of a RPBE trajectory in VASP (141 atoms): 7,955 s on 32 vCPUs (AMD EPYC).", "single point in VASP (r²SCAN), 2 runs (140 to 141 atoms): 2,016 to 3,274 s each on 32 vCPUs (AMD EPYC, Intel Xeon)."]}